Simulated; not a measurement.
{"formula": "Sr2IrIn2", "space_group": "C2/m", "property": "relaxed structure and formation energy", "method": {"name": "r²SCAN", "program": "dft", "known_error": "On alloys and other crystals with few anions or none in our tests, it missed measured formation enthalpies by 0.05 eV per atom and volumes by 1.5% on average. Its competing phases and elements may have used any of our builds. Put on one zero, their energies agreed within 0.13 meV per atom in nine of ten, but about one magnetic run in fifty ended in another state."}, "notes": ["A learned potential took the relaxation's first steps, and DFT finished it. No distortion of lower symmetry was looked for, except any that an order of spins or orbitals brings, so the crystal may be unstable against one.", "The values with spin–orbit coupling rest on a further run, with no atom moved. All the others leave it out.", "The hull is built from a list of measured and predicted phases of these elements, in the same method. Most of those were relaxed by a learned potential and then loosely by DFT, which in a few left the potential's cell as it was.", "In our tests the cohesive energies of 22 transition metals missed by 0.4 eV per atom on average, and a compound carries its elements' errors in proportion.", "The states at the Fermi level are averaged over about 0.1 eV.", "A label such as Sr1 counts that element's sites, in the structure's order.", "The formation energy is relative to fcc Sr (ferromagnetic in r²SCAN, unlike the real metal; the moments lower that metal by about 8 meV per Sr atom), fcc Ir and tetragonal In.", "Our list of phases has no other structure of this formula, so none was compared."], "values": {"formation_energy_eV_per_atom": -0.484, "energy_above_hull_meV_per_atom": 42, "cohesive_energy_eV_per_atom": 3.59, "band_gap_eV": 0.0, "states_at_fermi_level_per_eV_per_atom": 0.56, "unenhanced_sommerfeld_coefficient_mJ_per_K2_per_mol_of_atoms": 1.31, "density_g_per_cm3": 6.85, "volume_Å3_per_atom": 28.95, "magnetic_order": "none", "formation_energy_with_spin_orbit_eV_per_atom": -0.477, "band_gap_with_spin_orbit_eV": 0.0, "states_at_fermi_level_with_spin_orbit_per_eV_per_atom": 0.57, "dimensions_of_bonding": 3, "is_polar": false, "nearest_neighbours_Å": {"Ir–In": 2.7, "Sr–Ir": 3.24}, "neighbours": {"Sr1": "3 Ir (2 at 3.31 and 1 at 3.53 Å), 7 In at 3.41 to 3.66 Å and 4 Sr (1 at 3.84, 2 at 4.05 and 1 at 4.16 Å)", "Sr2": "2 Ir at 3.24 Å, 6 In at 3.35 to 3.61 Å and 3 Sr (2 at 4.05 and 1 at 4.16 Å)", "Ir": "4 In (2 at 2.70, 1 at 2.73 and 1 at 2.81 Å) and 5 Sr (2 at 3.24, 2 at 3.31 and 1 at 3.53 Å)", "In1": "3 Ir (2 at 2.70 and 1 at 2.81 Å), 2 In at 3.29 Å and 6 Sr (3 at 3.46, 1 at 3.52 and 2 at 3.66 Å)", "In2": "1 Ir at 2.73 Å, 1 In at 3.01 Å and 7 Sr at 3.35 to 3.61 Å"}, "lowest_mixture_of_other_formulas": [{"formula": "SrIn", "space_group": "Fdd2", "share_of_atoms": 0.4, "formation_energy_eV_per_atom": -0.564, "structure_is_from": "the Materials Project"}, {"formula": "SrIn2", "space_group": "P6_3/mmc", "share_of_atoms": 0.3, "formation_energy_eV_per_atom": -0.621, "structure_is_from": "the Materials Project"}, {"formula": "SrIr2", "space_group": "P4_132", "share_of_atoms": 0.3, "formation_energy_eV_per_atom": -0.379, "structure_is_from": "our own calculations"}], "energy_above_that_mixture_meV_per_atom": 42}, "structure": {"cell": {"a": 11.988, "b": 4.41, "c": 12.029, "beta": 114.45}, "sites": [["Sr", "4i", 0.006, 0, 0.1621], ["Sr", "4i", 0.1976, 0, 0.6297], ["Ir", "4i", 0.3056, 0, 0.1744], ["In", "4i", 0.3157, 0, 0.9452], ["In", "4i", 0.4826, 0, 0.6169]], "relaxed_in": "r²SCAN", "before_relaxation": {"source": "a calculated one from the Alexandria database", "space_group": "C2/m", "cell": {"a": 12.085, "b": 4.345, "c": 12.193, "beta": 113.83}, "sites": [["Sr", "4i", 0.0052, 0, 0.162], ["Sr", "4i", 0.1985, 0, 0.6315], ["Ir", "4i", 0.3101, 0, 0.1775], ["In", "4i", 0.3174, 0, 0.9457], ["In", "4i", 0.4787, 0, 0.6153]]}}, "notes_on_the_results": {"notes": ["No lower state came from starting with parallel or opposed spins."]}, "run_times": {"relaxation_and_ground_state": ["The learned potential PET-MAD, first guess at the structure, which DFT may not use (10 atoms): 12 s on 4 vCPUs (AMD EPYC).", "r²SCAN single point, 4 runs (10 atoms): from 13 s (120 k-points, light settings) to 25 s (40 k-points, spin-polarised) on 4 vCPUs (AMD EPYC), summing to 65 s.", "r²SCAN single point, 8 runs: from 10 s (10 atoms, 135 k-points, spin-polarised, light settings) to 20 s (20 atoms, 64 k-points, spin-polarised, light settings) on 16 vCPUs (AMD EPYC), summing to 1.9 min.", "r²SCAN relaxation, 2 runs (10 atoms): 20 s (144 k-points, 6 steps) and 25 s (400 k-points, 5 steps) on 16 vCPUs (AMD EPYC).", "r²SCAN single point with band energies (10 atoms, 180 k-points, bands at 236 k-points): 20 s on 16 vCPUs (AMD EPYC).", "r²SCAN single point with density of states (10 atoms, 100 k-points, 800-point k-mesh for the density of states): 13 s on 16 vCPUs (AMD EPYC).", "r²SCAN+SOC single point with density of states (10 atoms, 100 k-points, 800-point k-mesh for the density of states): 57 s on 16 vCPUs (AMD EPYC).", "Together these used 72 vCPU-minutes."]}}